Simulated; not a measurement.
{"formula": "TaMnCoAl", "space_group": "F-43m", "property": "electronic permittivity and Born charges", "method": {"name": "HSE06 perturbation theory, with the ions held, on the structure from r²SCAN", "program": "dft", "known_error": "In our tests of HSE06 on 19 crystals without moments, the electronic permittivity was typically 2% from the measured one, and at worst 35% too low."}, "notes": ["The indices and the reflectance, at normal incidence, hold well below the gap and above the vibrations, and the polarisability is by Clausius and Mossotti's relation.", "The structure's stability wasn't tested in HSE06.", "The values leave out spin–orbit coupling.", "The remaining notes are on the crystal's structure and ground state.", "r²SCAN puts the magnetic metals Cr, Fe and Co too low in energy beside many of their compounds, so one that has been made can seem unstable, most of all where that element is among its competing phases.", "In an intermetallic compound, boride, carbide or silicide of a transition metal, the gap in r²SCAN can be too wide as well as too narrow."], "caution": "Some of these results are doubtful; see the notes after them.", "values": {"electronic_permittivity": 21.9, "refractive_index": 4.68, "principal_refractive_indices": [4.678, 4.678, 4.678], "birefringence": 0.0, "reflectance_below_the_gap": 0.42, "electronic_polarisability_Å3_per_formula_unit": 10.7, "electronic_permittivity_tensor": [[21.9, 0, 0], [0, 21.9, 0], [0, 0, 21.9]], "born_charges_e": [{"site": "Ta", "mean": 6.7}, {"site": "Mn", "mean": -4.93}, {"site": "Co", "mean": -4.57}, {"site": "Al", "mean": 2.8}]}, "structure": {"cell": {"a": 5.898}, "sites": [["Ta", "4a", 0, 0, 0], ["Mn", "4c", 0.25, 0.25, 0.25], ["Co", "4d", 0.75, 0.75, 0.75], ["Al", "4b", 0.5, 0.5, 0.5]], "relaxed_in": "r²SCAN", "starting_structure": "a calculated one from the Open Quantum Materials Database"}, "ground_state": {"method": "r²SCAN", "program": "dft", "energy_above_hull_meV_per_atom": 59, "magnetic_order": "none"}, "notes_on_the_results": {"notes": ["Where the gap without exact exchange is narrow or closed, as it is here, HSE06's electronic permittivity can be far off."]}, "run_times": {"this_property": ["HSE06 single point (4 atoms, 6×6×6 k-mesh): 5 s on 16 vCPUs (AMD EPYC).", "HSE06 DFPT permittivity and Born charges with their ground state (4 atoms, 6×6×6 k-mesh, further k-points of its own for the field's response): 19 s on 16 vCPUs (Intel Xeon).", "Together these used 6.4 vCPU-minutes."]}}